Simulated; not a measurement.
{"formula": "LuFe2O4", "space_group": "R-3m", "property": "sound speeds, the Debye temperature, and rough estimates of the thermal conductivity", "method": {"name": "Christoffel's equation for sound, starting from the crystal as relaxed in LAK", "program": "VASP 6.6.1", "in_general": "The elastic constants, from strained cells in the ground state's own method, give the speeds and the Debye temperature. Cahill's model gives the conductivity of a glass, and Slack's formula a rough one for the crystal, with no scattering calculated and the anharmonicity guessed from Poisson's ratio. In our test on 51 measured crystals, with r²SCAN's elastic constants, Slack's was typically off by a factor of 2.6, either way. The ground state's own program gives the stresses. Our own scripts fit the elastic constants to them, and apply the published formulas."}, "values": {"longitudinal_sound_speed_of_a_polycrystal_in_km/s": null, "shear_sound_speed_of_a_polycrystal_in_km/s": null, "Debye_mean_of_the_sound_speeds_in_km/s": null, "highest_sound_speed_in_any_direction_in_km/s": null, "lowest_sound_speed_in_any_direction_in_km/s": null, "acoustic_impedance_of_a_polycrystal_in_MRayl": null, "Debye_temperature_from_the_elastic_constants_in_K": null, "least_lattice_thermal_conductivity_at_300_K_by_Cahill's_model_in_W/(m_K)": null, "lattice_thermal_conductivity_at_300_K_by_Slack's_formula_in_W/(m_K)": null}, "structure": {"cell": {"a": 3.455, "c": 25.27}, "sites": [["Lu", "3a", 0, 0, 0], ["Fe", "6c", 0, 0, 0.2129], ["O", "6c", 0, 0, 0.1277], ["O", "6c", 0, 0, 0.2915]], "relaxed_in": "LAK", "starting_structure": "a calculated one from the Materials Project"}, "notes_on_the_results": {"notes": ["Sound, from the elastic constants by VASP's LAK: not settled, since a strained cell's calculation failed."]}, "run_times": {"this_calculation": ["The learned potential PET-OMat, finite-difference Hessian to precondition DFT's relaxation, 6 runs (28 atoms): 14 to 16 s each on 4 vCPUs (AMD EPYC), summing to 89 s.", "VASP, LAK relaxation in a fixed cell for the elastic constants, unfinished (28 atoms, 336 k-points, spin-polarised): 5.0 h on 32 vCPUs (AMD EPYC).", "Together these used 160 vCPU-hours."]}}